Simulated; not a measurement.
{"formula": "C19H11NO2RuS", "space_group": "P-1", "property": "spin–orbit splittings at the band edges", "method": {"name": "r²SCAN with spin–orbit coupling", "program": "dft", "known_error": "In our tests on 11 semiconductors with no atom heavier than tellurium, r²SCAN's split-off energies were typically 5% under the measured ones (in Carrier and Wei, arXiv:cond-mat/0403409), while its gaps are usually too narrow, and its spin splittings have had only one test against measurement (Sakano et al., arXiv:1205.3005)."}, "notes": ["The bands, and so the gap, were made self-consistent with spin–orbit coupling, with no atom moved.", "The crystal has an inversion, which with time reversal keeps every level twofold, so no band's spins are split.", "Coordinates of k are in the reciprocal axes of the conventional cell.", "The remaining notes are on the crystal's structure and ground state.", "In a crystal of molecules, the gap in r²SCAN+rVV10 was typically 35 to 45% narrower than by G₀W₀ in our tests."], "values": {"r²SCAN_gap_without_the_coupling_eV": 2.52, "r²SCAN_gap_with_the_coupling_eV": 2.52, "valence_top_at": "zone-boundary point k = (0.5, −0.5, 0.5)", "conduction_bottom_at": "near k = (0.08, −0.33, 0.42)", "valence_spin_splitting_meV": 0, "valence_spin_splitting_coefficient_α_eV_Å": 0, "conduction_spin_splitting_meV": 0, "conduction_spin_splitting_coefficient_α_eV_Å": 0}, "structure": {"cell": {"a": 8.596, "b": 9.518, "c": 10.201, "alpha": 105.36, "beta": 90.28, "gamma": 108.84}, "sites": [["N", "2i", 0.2263, 0.2197, 0.304], ["H", "2i", 0.029, 0.3708, 0.1234], ["H", "2i", 0.1089, 0.4714, 0.5254], ["H", "2i", 0.1559, 0.8349, 0.9617], ["H", "2i", 0.2644, 0.718, 0.6957], ["H", "2i", 0.2838, 0.5966, 0.2084], ["H", "2i", 0.3101, 0.4642, 0.9742], ["H", "2i", 0.3597, 0.7116, 0.9256], ["H", "2i", 0.3972, 0.0748, 0.0278], ["H", "2i", 0.4092, 0.2903, 0.9351], ["H", "2i", 0.4587, 0.3257, 0.4082], ["H", "2i", 0.5093, 0.5704, 0.3469], ["Ru", "2i", 0.156, 0.0269, 0.381], ["C", "2i", 0.0375, 0.914, 0.8227], ["C", "2i", 0.0411, 0.037, 0.7681], ["C", "2i", 0.106, 0.2269, 0.2216], ["C", "2i", 0.1207, 0.3285, 0.653], ["C", "2i", 0.126, 0.3635, 0.1866], ["C", "2i", 0.1553, 0.471, 0.6243], ["C", "2i", 0.1627, 0.9282, 0.9179], ["C", "2i", 0.1722, 0.178, 0.8155], ["C", "2i", 0.1836, 0.3217, 0.7784], ["C", "2i", 0.243, 0.6092, 0.7196], ["C", "2i", 0.2487, 0.9066, 0.2548], ["C", "2i", 0.2686, 0.4898, 0.2337], ["C", "2i", 0.2674, 0.4646, 0.8743], ["C", "2i", 0.2961, 0.6054, 0.8471], ["C", "2i", 0.297, 0.0637, 0.9565], ["C", "2i", 0.3017, 0.1862, 0.9055], ["C", "2i", 0.3405, 0.0989, 0.5184], ["C", "2i", 0.3661, 0.3406, 0.3461], ["C", "2i", 0.3929, 0.4773, 0.3127], ["O", "2i", 0.3023, 0.8317, 0.172], ["O", "2i", 0.4561, 0.14, 0.5941], ["S", "2i", 0.0102, 0.8294, 0.4777]], "relaxed_in": "r²SCAN+rVV10", "starting_structure": "a measured one from the Crystallography Open Database"}, "ground_state": {"method": "r²SCAN+rVV10", "program": "dft", "energy_above_hull_meV_per_atom": 221, "magnetic_order": "none"}, "notes_on_the_results": {"notes": ["Without the coupling, neither edge is a threefold level that lies clear of the other bands, so no split-off energy is given."]}, "run_times": {"this_property": ["r²SCAN single point, 2 runs (70 atoms): 12 s (18 k-points) and 23 s (60 k-points) on 16 vCPUs (AMD EPYC).", "r²SCAN single point with band energies, 3 runs (70 atoms, 18 k-points): from 15 s (bands at 30 k-points) to 87 s (bands at 38 k-points) on 16 vCPUs, summing to 2.4 min.", "r²SCAN+SOC single point with band energies (70 atoms, 18 k-points, with a search for the band edges over many further k-points): 29 s on 16 vCPUs (AMD EPYC).", "Together these used 56 vCPU-minutes."]}}